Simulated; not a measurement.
{"formula": "Ca16Mg3Sn13", "space_group": "Amm2", "property": "electric field gradients and quadrupole couplings", "method": {"name": "r²SCAN", "program": "dft", "known_error": "In our tests on 74 crystals, 83 quadrupole couplings of various elements lay typically 10% from the measured ones, and within 25% four times in five, though small ones can be far off."}, "notes": ["The gradients are for atoms at rest. Vzz is the tensor's principal value of largest size. A coupling is the size of eQVzz/h, for the isotope's tabulated quadrupole moment Q (Stone, IAEA, INDC(NDS)-0833, 2021). A site's number counts its element's sites in the structure's order.", "Spin–orbit coupling is left out, which can move the gradients at and beside Sn. In our tests it moved some heavy elements' by next to nothing, and Bi's in Bi₂Se₃ by over half."], "caution": "Some of these results are doubtful; see the notes after them.", "structure": {"cell": {"a": 17.451, "b": 17.43, "c": 6.015}, "sites": [["Ca", "8f", 0.0991, 0.1828, 0.0056], ["Ca", "8f", 0.1807, 0.1006, 0.506], ["Ca", "8f", 0.3153, 0.1002, 0], ["Ca", "8f", 0.3981, 0.1829, 0.4974], ["Mg", "2a", 0, 0, 0.2581], ["Mg", "2a", 0, 0, 0.7588], ["Mg", "2b", 0.5, 0, 0.2458], ["Sn", "2b", 0.5, 0, 0.7456], ["Sn", "4c", 0.1523, 0, 0.0096], ["Sn", "4c", 0.348, 0, 0.4936], ["Sn", "4d", 0, 0.1513, 0.5085], ["Sn", "4e", 0.5, 0.1531, -0.0027], ["Sn", "8f", 0.2495, 0.2497, 0.2521]], "relaxed_in": "r²SCAN", "starting_structure": "a calculated one from the Materials Project"}, "values": {"sites": {"Ca1": {"Vzz_1e21_V_per_m2": 0.81, "asymmetry": 0.68, "isotope": "43Ca", "quadrupole_coupling_size_MHz": 0.803, "highest_NQR_line_MHz": 0.164}, "Ca2": {"Vzz_1e21_V_per_m2": 0.8, "asymmetry": 0.28, "isotope": "43Ca", "quadrupole_coupling_size_MHz": 0.792, "highest_NQR_line_MHz": 0.168}, "Ca3": {"Vzz_1e21_V_per_m2": 0.75, "asymmetry": 0.87, "isotope": "43Ca", "quadrupole_coupling_size_MHz": 0.736, "highest_NQR_line_MHz": 0.145}, "Ca4": {"Vzz_1e21_V_per_m2": 0.55, "asymmetry": 0.71, "isotope": "43Ca", "quadrupole_coupling_size_MHz": 0.541, "highest_NQR_line_MHz": 0.11}, "Mg1": {"Vzz_1e21_V_per_m2": -0.27, "asymmetry": 0.07, "Vzz_axis": "along c (towards a neighbouring Mg)", "isotope": "25Mg", "quadrupole_coupling_size_MHz": 1.29, "highest_NQR_line_MHz": 0.388}, "Mg2": {"Vzz_1e21_V_per_m2": -0.31, "asymmetry": 0.95, "Vzz_axis": "along c (towards a neighbouring Mg)", "isotope": "25Mg", "quadrupole_coupling_size_MHz": 1.51, "highest_NQR_line_MHz": 0.403}, "Mg3": {"Vzz_1e21_V_per_m2": -0.22, "asymmetry": 0.22, "Vzz_axis": "along a", "isotope": "25Mg", "quadrupole_coupling_size_MHz": 1.05, "highest_NQR_line_MHz": 0.311}, "Sn1": {"Vzz_1e21_V_per_m2": -6.74, "asymmetry": 0.28}, "Sn2": {"Vzz_1e21_V_per_m2": -10.9, "asymmetry": 0.32}, "Sn3": {"Vzz_1e21_V_per_m2": 25.2, "asymmetry": 0.68}, "Sn4": {"Vzz_1e21_V_per_m2": -13.1, "asymmetry": 0.33}, "Sn5": {"Vzz_1e21_V_per_m2": 24.2, "asymmetry": 0.74}, "Sn6": {"Vzz_1e21_V_per_m2": 30.1, "asymmetry": 0.03}}}, "ground_state": {"method": "r²SCAN", "program": "dft", "energy_above_hull_meV_per_atom": 19, "magnetic_order": "none"}, "notes_on_the_results": {"notes": ["At Ca1, Ca2, Ca3, Ca4, Sn1, Sn2, Sn3, Sn4, Sn5 and Sn6, a coarser mesh of k-points may change the gradient by up to a quarter, or by 0.04 × 10²¹ V/m² where it is small.", "Where the asymmetry is near 1, Vzz's sign and axis say little.", "The remaining notes are on the crystal's structure and ground state.", "Spin–orbit coupling takes the ground state's density of states at the Fermi level from 0.33 to 0.23 per eV per atom."]}, "run_times": {"this_property": ["r²SCAN single point with electric field gradients, 2 runs (32 atoms): 63 s (80 k-points) and 2.2 min (108 k-points) on 16 vCPUs (Intel Xeon)."]}}